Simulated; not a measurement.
{"formula": "CuAuIn2S4", "space_group": "Fmm2", "property": "point defect", "of": {"defect": "Sn on In's site"}, "method": {"name": "r²SCAN supercell at one k-point, searched from several starting structures in PBEsol, corrected for its size, and set against HSE06's band edges", "program": "VASP 6.6.1, with our DFT code for the band edges and the permittivity, and pydefect 0.10.1 for the correction"}, "notes": ["Charges from +1 to −1 were calculated, in a supercell of 48 atoms whose images lie 10.6 Å apart. There, at one mean-value k-point, away from Γ, VASP relaxed eleven defect structures with PBEsol, and then, with r²SCAN, the best at each charge that the defect held. A relaxation stops, often at its first step in the second functional, once it is predicted to gain under 4 meV more in the first or 8 meV in the second, and that gain is counted. One that runs out of steps may have up to 50 meV left. The size correction (after Kumagai and Oba) uses a static permittivity of 10.2 to 12.8 by axis.", "The remaining notes are on the crystal's structure and ground state.", "r²SCAN puts Cu's and Ag's filled d levels too high, so such a compound's gap is typically 0.6 to 1.1 eV too narrow, and can close."], "caution": "Some of these results are doubtful; see the notes after them.", "values": {"host_band_gap_eV": 1.75, "stable_charges": [1, 0, -1], "transition_levels": [{"charges": "+1/0", "above_valence_band_eV": 1.36, "below_conduction_band_eV": 0.39}, {"charges": "0/-1", "above_valence_band_eV": 1.55, "below_conduction_band_eV": 0.2}], "formation_energy_with_fermi_level_at_valence_band_top_eV": {"+1": -0.47, "0": 0.89, "-1": 2.44}, "formation_energy_with_fermi_level_in_mid_gap_eV": 0.4, "growth_for_these_energies": {"favours_the_defect": "most", "chemical_potentials_from_elements_at_0_K_eV": {"Sn": -0.92, "In": -1.46}, "in_equilibrium_with": ["the phases into which the crystal would decompose, in its place", "elemental Au", "solid AuInS₂ from OQMD", "solid CuInS₂ from the Materials Project", "solid CuInSnS₄ from the Materials Project"]}, "unpaired_electrons": {"+1": 0, "0": 1, "-1": 0}, "capture_of_a_carrier": {"charge_before": 0, "captures": "hole", "zero_phonon_line_eV": 1.36, "relaxation_energy_eV": 0.38, "mean_phonon_energy_meV": 26, "huang_rhys_factor": 14.4, "classical_barrier_to_nonradiative_capture_eV": 0.62, "emission_peak_if_radiative_eV": 0.98, "emission_width_at_300_K_eV": 0.35}}, "structure": {"cell": {"a": 7.994, "b": 7.987, "c": 11.441}, "sites": [["Cu", "4a", 0, 0, 0], ["Au", "4a", 0, 0, 0.4008], ["In", "8b", 0.25, 0.25, 0.2263], ["S", "8c", 0, 0.2469, 0.0972], ["S", "8d", 0.2151, 0, 0.8612]], "relaxed_in": "r²SCAN", "starting_structure": "a calculated one from the Alexandria database"}, "ground_state": {"method": "r²SCAN", "program": "our DFT code", "energy_above_hull_meV_per_atom": 51, "magnetic_order": "none"}, "notes_on_the_results": {"notes": ["Aligned by the mean electrostatic potential, HSE06's valence-band top lies 0.65 eV below r²SCAN's, and its conduction-band bottom 0.12 eV above r²SCAN's, whose gap is 0.98 eV with the supercell's settings. These values leave out spin–orbit coupling, which hardly changes the ground state's gap. Unless it is said below, a deep level stays put while those edges move, so its depth changes by that edge's shift.", "At a charge of +1, it has 4 S at 2.45 to 2.50 Å, where In had 4 S at 2.49 to 2.54 Å. At a charge of 0, with one unpaired electron and 77% of the atoms' spin on one Sn and four S, it has 4 S at 2.58 to 2.67 Å, where In had 4 S at 2.49 to 2.54 Å. At a charge of −1, it has 4 S at 2.72 to 2.82 Å, where In had 4 S at 2.49 to 2.54 Å.", "These energies put the crystal 51 meV per atom above its competing phases of other formulas, so it is taken as level with them, which narrows the chemical potentials' range or fixes them.", "At a charge of 0 the defect can capture a hole from the valence-band top, which frees 1.36 eV. The atoms then move, by 2.4 amu^½ Å in mass-weighted distance, and give 0.38 eV to phonons, so the emission peaks at 0.98 eV. Of that relaxation, 0.06 eV is the correction for the cell's size, mostly for the ions' polarisation beyond it. The motion and its forces are only those within the cell. By the forces that set off that motion, the phonons' mean energy is 26 meV, and so the Huang–Rhys factor is 14. That makes the band 0.24 eV wide at half its height in the cold, and 0.35 eV at 300 K. The two states' parabolas cross 0.62 eV up, which is the classical barrier to capture without light. Any error in HSE06's gap passes into these energies. Stiff modes rule the phonons' mean energy, so the Huang–Rhys factor is a lower bound. In our tests in GaN, this method's emission peaks were 0.15 to 0.9 eV too low.", "With the Fermi level less than 0.47 eV above the valence-band top its energy is below zero, so it would form until it had pushed the Fermi level back. No growth is in equilibrium with so unstable a crystal. Its own atoms' chemical potentials are on average 0.05 eV higher than those that are used, and one element's may be many times that, which would shift the formation energies, but not the levels.", "The charge 0 is stable by only 0.10 eV, which is within this method's error, so it may not be stable at all. Only the nearest neighbours are listed, so longer bonds may be left out."], "on_the_method": {"known_error": "Twenty donors' levels were 0.15 eV from measured ones on average, but the seven deeper than 0.1 eV were 0.4 off and the worst 1.4; formation energies were 0.5 eV off for Schottky and Frenkel pairs, nearly all in halides, and a like calculation of neutral oxygen vacancies was 0.8 eV off."}}, "run_times": {"this_property": ["Our DFT code, r²SCAN single point (8 atoms, 4×4×4 k-mesh): 11 s on 4 vCPUs (Intel Xeon).", "Our DFT code, HSE06 single point with band energies (8 atoms, 75 k-points, bands at 1 k-point): 56 s on 16 vCPUs (Intel Xeon).", "Our DFT code, r²SCAN single point with band energies (8 atoms, 5×5×5 k-mesh, bands at 4 k-points): 10 s on 4 vCPUs (Intel Xeon).", "Our DFT code, r²SCAN DFPT Γ-point phonons, permittivity and Born charges with their ground state (8 atoms, 128 k-points, 432-point k-mesh for the density and further k-points of its own for the field's response): 2.1 min on 16 vCPUs (Intel Xeon).", "pydefect, finite-size charge corrections, 12 runs: 2 to 6 s each on 4 vCPUs (AMD EPYC), summing to 36 s.", "Its runs, timed or not, include those on the perfect crystal, and any on an element, but not those behind its hull of competing phases."]}}